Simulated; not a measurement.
{"film": "amorphous In–Zn oxide (In:Zn = 1:1)", "defect": "one added H", "method": "Plane-wave PAW DFT in VASP 6.6.1, with the potentials In_d, Ga_d_GW, Zn, O and H, at 450 eV, in a periodic amorphous cell of about 72 metal atoms, made self-consistent at the one k-point (¼, ¼, ¼). Each run begins with a rough one in PBEsol, which in a charged cell gives a BRMIX warning, as it starts from neutral atoms. Every run is a single point at a structure that r²SCAN relaxed in our DFT code, in a cell that a learned potential had quenched. A defect's structure is a minimum from a search about one site. It needn't be the lowest there, nor its charge the stable one. The cell has one defect for about 100 O, and a uniform background cancels any charge. Its O are matched to the perfect film's by the least movement, which also names any vacant site, and a distance from the defect is from the nearest of that site and its H. r²SCAN and LAK are meta-GGAs, and HSE06 is a screened hybrid. A quadrupole coupling, as NMR sees it, is C_Q = eQV_zz/h, where V_zz is the largest principal value in size of the electric field gradient at the nucleus, with the atoms at rest and no spin. η is that tensor's asymmetry, from 0 to 1, and near 1 the sign of C_Q means little. Q is 2.85783 for ²H, −25.58 for ¹⁷O, 772 for ¹¹⁵In, 107 for ⁷¹Ga and 122 for ⁶⁷Zn, in mb (Pyykkö, Mol. Phys. 116, 1328, 2018), the last good to 8%. The cores are frozen, so their polarisation is left out. The atoms described are any H, any hydroxyl's O, the nearest metal to any H on metal and, where electrons are trapped, the nearby metal or pair of metals whose spheres gain most s electrons in r²SCAN. Beside an H, those must also match the metals that hold the electrons in our DFT code. If that leaves no O or no metal, the most changed one is added, which is that within 4 Å whose 1s level the defect moves most, up or down. In, Ga and Zn count as bonded to O within 2.65, 2.35 and 2.5 Å, and to H within 2.45, 2.2 and 2.25, and H to O within 1.3.", "film's_making": "The film is modelled by 7 cubic, periodic and stoichiometric cells of 162 atoms, with no surface and no hydrogen of their own. A learned potential cooled each from a melt, at 10 K/ps from 1,900 to 700 K, at no pressure. 5 more of this film's cells were dropped for beginning to crystallise. r²SCAN relaxed the cells to zero pressure, though a cube keeps a shear stress of about 1 GPa, and aged them: it put a vacancy (neutral, and +2) or a proton at each O, or a hydride beside each metal atom, relaxed, undid that and relaxed again, and kept any form that was over 0.04 eV lower with no O–O or metal–metal bond. A wider search can still find lower ones. A sputtered or ALD film isn't made so, and its structure may differ.", "known_errors": "Against PySCF's r²SCAN with all electrons in 11 small molecules, the gradients at In, Ga and Zn were on average 10 to 12% too small with the usual potentials, and 2 to 4% with semicore ones, which free the next s and p shells. With either they were about 4% too small at O, and 3% too large at H. In four cells of amorphous InGaZnO₄, semicore potentials raised In's by 10%, Ga's by 9% and Zn's by 4%. No value here is corrected for that. In five defects' cells with the usual potentials, a cutoff of 600 eV or four k-points moved an element's in r²SCAN by under 1% on average. No larger cell was tried, and no second code has repeated a film.", "lab_check": "Against seven measured couplings of Zn, Ga and O in crystalline oxides and hydroxides, r²SCAN's median miss was 20%, which misses our bar of 15%, LAK's 20% and HSE06's 18%. r²SCAN's were 20 to 26% too small at three Ga, 43% at the one Zn, and up to 17% too large at three O. With semicore potentials, which we tried afterwards, its median miss was 18%. We found none at In or H, or in a film.", "series": "Quadrupole couplings: added H atoms in amorphous In–Zn oxide (In:Zn = 1:1)", "cell": {"name": "cell 2, site 93", "atoms_with_no_defect": "In36 Zn36 O90", "side_Å": 12.77, "film's_density_g/cm³": 6.32}, "charge": "+1", "hydrogen_is": "a hydroxyl", "atoms_within_4_Å_of_the_defect_or_described_below,_by_their_numbers_in_this_cell,_xyz_in_Å": "H 162: 0.00 0.00 0.00; O 121: -0.79 0.49 -0.28; O 86: 2.18 -1.03 -0.61; Zn 37: -2.00 0.59 1.37; Zn 50: -1.53 -0.40 -1.97; O 128: -0.80 -2.15 -1.41; In 13: 2.45 1.00 -0.77; O 136: 2.09 1.47 1.29; O 97: 0.20 -2.21 1.84; O 139: -0.62 0.73 2.73; In 10: -0.87 2.55 -1.18; In 11: -1.46 -2.63 0.76; Zn 66: 0.43 2.28 2.16; O 161: 1.22 2.41 -1.78; O 93: -2.81 -1.14 1.18; In 25: 1.20 -2.70 -1.54; O 107: -0.75 3.14 0.86; Zn 56: 0.35 -0.95 3.27; O 158: -0.98 1.18 -3.10; O 156: -3.00 2.24 -1.24", "nuclei": [{"nucleus": "²H of atom 162", "is": "a hydroxyl's H", "neighbours_(and_how_many_O_each_metal_has)": "nearest O at 0.970 and 2.49 Å; its O has Zn at 2.04 Å (4 O), Zn at 2.05 Å (4 O), In at 2.24 Å (6 O)", "C_Q_MHz": {"r²SCAN": 0.285, "LAK": 0.286, "HSE06": 0.286}, "η": {"r²SCAN": 0.03, "LAK": 0.03, "HSE06": 0.03}}, {"nucleus": "¹⁷O of atom 121", "is": "a hydroxyl's O", "neighbours_(and_how_many_O_each_metal_has)": "Zn at 2.04 Å (4 O), Zn at 2.05 Å (4 O), In at 2.24 Å (6 O); H at 0.970 Å", "from_the_defect_Å": 0.97, "in_the_perfect_film": "Zn at 2.00 Å (4 O), Zn at 2.06 Å (4 O), In at 2.16 Å (6 O), In at 2.32 Å (5 O)", "moved_from_there_Å": 0.42, "in_the_perfect_film_in_r²SCAN": {"C_Q_MHz": -2.45, "η": 0.26}, "C_Q_MHz": {"r²SCAN": -6.91, "LAK": -7.21, "HSE06": -6.94}, "η": {"r²SCAN": 0.29, "LAK": 0.26, "HSE06": 0.28}}, {"nucleus": "¹¹⁵In of atom 10", "is": "the most changed metal within 4 Å", "neighbours": "O at 2.11, 2.12, 2.15, 2.19, 2.24 and 2.36 Å; nearest metal In at 3.12 Å", "from_the_defect_Å": 2.94, "in_the_perfect_film": "O at 2.12, 2.16, 2.16, 2.18, 2.22 and 2.37 Å; nearest metal Zn at 3.00 Å", "moved_from_there_Å": 0.04, "in_the_perfect_film_in_r²SCAN": {"C_Q_MHz": -159, "η": 0.45}, "C_Q_MHz": {"r²SCAN": 66, "LAK": 66, "HSE06": 69}, "η": {"r²SCAN": 0.47, "LAK": 0.46, "HSE06": 0.49}}], "other_atoms_within_4_Å": {"columns": "the atom (and its neighbours), its distance from the defect in Å, C_Q in MHz in the perfect film in r²SCAN, the same here in r²SCAN, LAK and HSE06, and η here in r²SCAN", "rows": ["O 86 (In3) 2.49 3.94 5.09 4.67 5.38 0.55", "Zn 37 (4 O) 2.49 15.8 20.2 20.7 20.4 0.22", "Zn 50 (4 O) 2.52 26.6 25.2 25.9 25.7 0.28", "O 128 (In2Zn2) 2.69 3.39 3.53 3.37 3.69 0.11", "In 13 (5 O) 2.75 225 -110 -110 -116 0.80", "O 136 (InZn3) 2.86 -2.16 -2.36 -2.20 -2.51 0.71", "O 97 (InZn2) 2.88 4.43 4.38 4.07 4.58 0.78", "O 139 (InZn3) 2.89 -1.75 -1.78 -1.73 -1.84 0.77", "In 11 (5 O) 3.10 230 241 240 255 0.36", "Zn 66 (4 O) 3.17 22.7 21.4 21.8 22.0 0.50", "O 161 (In4) 3.24 -2.08 -1.65 -1.56 -1.72 0.29", "O 93 (InZn3) 3.25 -2.01 -1.99 -1.86 -2.18 0.50", "In 25 (5 O) 3.33 175 173 171 183 0.41", "O 107 (In2Zn) 3.34 3.82 4.34 4.02 4.55 0.62", "Zn 56 (4 O) 3.42 -13.3 -16.1 -16.3 -16.8 0.56", "O 158 (In2Zn2) 3.46 2.59 2.32 2.16 2.40 0.79", "O 156 (In3Zn) 3.94 2.61 -2.51 -2.33 -2.70 0.94"]}, "run_times": ["r²SCAN ground state, with core levels and field gradients, in VASP, 2 runs (162 to 163 atoms): 508 to 1,083 s each on 16 vCPUs (AMD EPYC, Intel Xeon).", "LAK ground state, with core levels and field gradients, in VASP (163 atoms): 743 s on 16 vCPUs (AMD EPYC).", "HSE06 ground state, with core levels and field gradients, in VASP (163 atoms): 3,093 s on 16 vCPUs (AMD EPYC)."]}